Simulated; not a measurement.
{"formula": "HfNb3Fe8", "space_group": "P3m1", "property": "plasma frequency and Fermi velocity", "method": {"name": "r²SCAN", "program": "The DFT code and BoltzTraP2 26.3.1", "known_error": "In our tests on 28 metals, its plasma frequencies missed the measured ones by 13% in the median and were mostly too high, most of all in the magnets Fe and FeSn, at 1.7 and 2.6 times the measured."}, "notes": ["BoltzTraP2 interpolated the bands from 348 irreducible k-points. The sums over the Fermi surface are at 300 K, without spin–orbit coupling. The plasma frequency is Drude's, unscreened. All electrons are taken to have one mean free path λ, which isn't calculated. Correlations that make electrons heavier are left out.", "These are the figures of the magnetic order that is given, and can change much with that order.", "The remaining notes are on the crystal's structure and ground state.", "r²SCAN puts the magnetic metals Cr, Fe and Co too low in energy beside many of their compounds, so one that has been made can seem unstable, most of all where that element is among its competing phases.", "A non-collinear magnetic order, of which none was calculated, may be lower.", "r²SCAN can give a metal moments that are too large, or that the real one lacks, and can choose the wrong order."], "values": {"plasma_frequency_eV": 2.53, "rms_fermi_velocity_1e5_m_per_s": 2.06, "resistivity_times_mean_free_path_1e-16_ohm_m2": 17.7, "lowest_plasma_frequency_eV": 2.23, "highest_plasma_frequency_eV": 2.66, "resistivity_times_mean_free_path_along_best_axis_1e-16_ohm_m2": 16.3, "resistivity_times_mean_free_path_along_worst_axis_1e-16_ohm_m2": 21.2, "spin_polarisation_of_current_percent": -1}, "structure": {"cell": {"a": 4.908, "c": 8.009}, "sites": [["Hf", "1a", 0, 0, 0], ["Nb", "1a", 0, 0, 0.3858], ["Nb", "1b", "1/3", "2/3", 0.4958], ["Nb", "1b", "1/3", "2/3", 0.8747], ["Fe", "1c", "2/3", "1/3", 0.4376], ["Fe", "1c", "2/3", "1/3", 0.9385], ["Fe", "3d", 0.4982, 0.5018, 0.1888], ["Fe", "3d", 0.8351, 0.1649, 0.6877]], "relaxed_in": "r²SCAN", "starting_structure": "a calculated one from the Alexandria database"}, "ground_state": {"method": "r²SCAN", "program": "dft", "energy_above_hull_meV_per_atom": 9, "magnetic_order": "ferrimagnetic"}, "notes_on_the_results": {"notes": ["The plasma frequency is 2.66 eV in the ab plane and 2.23 along c, with a root mean square of 2.53.", "The resistivity times λ is 16.3 × 10⁻¹⁶ Ω m² in the ab plane and 21.2 along c, with a harmonic mean of 17.7.", "The mean plasma frequency is 1.78 eV for the majority spin and 1.80 eV for the minority spin, which add in squares. In these sums the two spins have 0.57 and 0.24 states per eV and atom, with root-mean-square velocities of 1.72 and 2.71 × 10⁵ m/s. With one relaxation time, the current's spin polarisation is 1%, in favour of the minority spin."]}, "run_times": {"this_property": ["r²SCAN single point with band energies, 5 runs (12 atoms, 600 k-points, spin-polarised): from 37 s (bands at 54 k-points) to 1.9 min (bands at 320 k-points) on 16 vCPUs (AMD EPYC), summing to 5.8 min.", "BoltzTraP2, band interpolation and Boltzmann transport, 3 runs (12 atoms, 19 bands): from 7 s (54 irreducible k-points) to 8 s (161 irreducible k-points) on 4 vCPUs (AMD EPYC), summing to 22 s.", "Together these used 94 vCPU-minutes."]}}